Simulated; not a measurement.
{"what": "The passage of one Mn atom through monolayer h-BN with a single N vacancy.", "series": ["Metals through monolayer h-BN with a single N vacancy (the metal changes)", "Mn through openings in monolayer h-BN (the opening changes)"], "method": "Plane-wave PAW DFT in our DFT code, with a smooth cutoff about 510 eV, Gaussian smearing of 0.01 eV, a dipole correction and a search for lower electronic states at each minimum and top. Structures, and every value that names no other method, are from r²SCAN+rVV10 on Γ alone, at its own lattice constant. The values of HSE06+rVV10, rev-vdW-DF2, RPBE are single points at those structures, and not their own minima or saddles. HSE06's rVV10 has our DFT code's own fitted damping. RPBE has no dispersion. The periodic cell is neutral, with one guest, and the sheet free-standing, with no substrate, metal film or field. Energies are static, with no zero-point or thermal terms, and with collinear spin and no spin–orbit coupling.", "search": "The learned potential PET-MAD-S 1.6 proposed the structures: it dropped the atom on up to ten spots of each face (or of one, where they're alike) and put it at 16 random places in the sheet, all within 2.3 Å of the defect's middle, and relaxed 15 ways through, of which 2 had their minima relaxed in DFT. The minima and tops given here were then relaxed in r²SCAN+rVV10, with every atom free and the cell fixed, the tops by a climbing elastic band. The atom was also dropped into the widest channel in r²SCAN+rVV10 itself. The path is the lowest over all those hops, which may be joined through copies by symmetry. Hops that looked far lower than the highest weren't climbed. No path was tried on which the atom stays behind in place of one of the sheet's, so a lower route may exist.", "lab_check": "The barriers are unchecked, as we found no measured one for a metal's passage through a known opening. Against related measurements, mostly on supported sheets or bulk crystals, r²SCAN+rVV10 missed two of our marks. Taking a top under the free atom's energy plus 0.3 eV as passable, it gave 4 of 5 reported outcomes (3 of them inferred with DFT's help), but not the only one that was blocked, Au at bilayer silica. For K on graphene it gave a binding 46% (0.46 eV) stronger, and a height just over 7% lower, than those on graphite, against marks of 25% and 7%. It met our marks on 6 bond lengths in graphene's holes (1.2% off on average; 4 are EXAFS fits of N-doped carbon powders) and on adatoms' sites and magnetism (5 of 6 right, but not Co's site).", "known_errors": "The search can miss a lower path or minimum. A second one, with other random starts and twice the effort, moved 5 of 58 random cases' barriers by over 0.1 eV: one down by 0.4 eV (53%), and four up by 8 to 14%. Another learned potential led DFT to a barrier over 0.1 eV lower in 2 of 27 (by 4 to 5%), and to such a deeper minimum in 1 of 28 (by 7% of its binding). Cells about twice as large moved 10 barriers by 0.05 eV on average (1.5% of their mean, but 45% of the smallest), and their binding energies by up to 7%, though the cases that depend most on the k-mesh weren't among them. In 4 cases VASP, on the same structures, differed by up to 0.02 eV in the barrier (at most 8%) and up to 0.13 eV in the binding energy (29% of that one).", "definitions": "A minimum counts if the guest has pulled none of the sheet's atoms from its place and lies within 3.1 Å of the defect's axis, or else only where no other was found. A landing is the lowest such one that an atom dropped from that side relaxed into, which can lie within the sheet, or at which the proposed paths stopped at over 0.5 Å from the middle on that side, if the way from there has the same top. A barrier is the path's top over that landing, so it leaves out the energy to get away again afterwards. The binding energy is the free atom's and the empty sheet's, less that of the deepest minimum that counts, which needn't lie on the path. A height is over the sheet's middle plane, as that lies about the atom. The solid metal is Mn started in its antiferromagnetic γ form, which in r²SCAN+rVV10 slides to bcc.", "doubts": ["Some of these results are doubtful; see the notes after them."], "empty_sheet": {"cell": "B36N35", "unstrained_lattice_constant_A": 2.499, "faces_are_alike": false, "widest_straight_channel_radius_to_the_nuclei_A": 1.39, "buckling_A": 0.49, "cell_moment_muB": {"r²SCAN+rVV10": 1.0, "HSE06+rVV10": 1.0, "rev-vdW-DF2": 1.0, "RPBE": 1.0}, "highest_filled_and_lowest_empty_level_from_the_upper_vacuum_eV": {"r²SCAN+rVV10": [-3.67, -2.22], "HSE06+rVV10": [-3.92, -2.13]}, "about": "This is the lowest form that was found from starts near the plain cut. One whose atoms have hopped to other sites could be lower.", "largest_move_as_the_opening_relaxed_A": 0.35}, "free_atom_moment_muB": {"r²SCAN+rVV10": 5.0, "HSE06+rVV10": 5.0, "rev-vdW-DF2": 5.0, "RPBE": 5.0}, "outcome": "In r²SCAN+rVV10 the cell's moment is 2 μB at the upper landing and 4 at the top, so the barrier assumes that the spin changes freely on the way.", "energies": {"barrier_from_above_eV": {"r²SCAN+rVV10": 2.9, "HSE06+rVV10": 2.88, "rev-vdW-DF2": 2.79, "RPBE": 2.73}, "barrier_from_below_eV": {"r²SCAN+rVV10": 2.9, "HSE06+rVV10": 2.88, "rev-vdW-DF2": 2.79, "RPBE": 2.73}, "binding_energy_eV": {"r²SCAN+rVV10": 2.53, "HSE06+rVV10": 1.79, "rev-vdW-DF2": 2.99, "RPBE": 2.37}, "top_over_the_free_atom_eV": {"r²SCAN+rVV10": 0.37, "HSE06+rVV10": 1.09, "rev-vdW-DF2": -0.2, "RPBE": 0.36}, "deepest_minimum_over_the_solid_metal_eV": {"r²SCAN+rVV10": 0.93}, "top_over_the_solid_metal_eV": {"r²SCAN+rVV10": 3.83}, "deepest_minimum_over_an_adatom_on_the_perfect_sheet_eV": {"r²SCAN+rVV10": -2.36, "HSE06+rVV10": -1.61, "rev-vdW-DF2": -2.83, "RPBE": -2.44}, "top_over_an_adatom_on_the_perfect_sheet_eV": {"r²SCAN+rVV10": 0.54, "HSE06+rVV10": 1.27, "rev-vdW-DF2": -0.04, "RPBE": 0.29}}, "agreement": {"barrier_from_above": "The 4 functionals span 0.17 eV (6% of r²SCAN+rVV10's value), and agree on the sign.", "binding_energy": "The 4 functionals span 1.20 eV (47% of r²SCAN+rVV10's value), and agree on the sign.", "top_over_the_free_atom": "The 4 functionals span 1.29 eV (349% of r²SCAN+rVV10's value), and differ in sign."}, "rates": {"about": "log₁₀ of the passages a second of an atom at the upper landing, by Arrhenius's law with an assumed, and not calculated, attempt frequency of 10¹³ per second. It leaves out getting away on the far side, and the atom's leaving by easier ways.", "at_100_C": {"r²SCAN+rVV10": -26.2, "HSE06+rVV10": -25.9, "rev-vdW-DF2": -24.7, "RPBE": -23.9, "spread_in_decades": 2.3}, "at_400_C": {"r²SCAN+rVV10": -8.7, "HSE06+rVV10": -8.6, "rev-vdW-DF2": -7.9, "RPBE": -7.4, "spread_in_decades": 1.3}}, "landing_from_above": {"height_A": 1.52, "nearest_neighbours_A": {"B": [1.98, 1.98, 1.98]}, "guest_hirshfeld_moment_muB": 2.57, "guest_bader_charge_e": 0.21, "largest_move_of_a_sheet_atom_A": 0.89, "cell_moment_muB": {"r²SCAN+rVV10": 2.0, "HSE06+rVV10": 2.0, "rev-vdW-DF2": 2.0, "RPBE": 2.0}, "highest_filled_and_lowest_empty_level_from_the_upper_vacuum_eV": {"r²SCAN+rVV10": [-3.65, -2.64], "HSE06+rVV10": [-3.89, -2.55]}}, "landing_from_below": {"height_A": -1.52, "nearest_neighbours_A": {"B": [1.98, 1.98, 1.98]}, "guest_hirshfeld_moment_muB": 2.57, "guest_bader_charge_e": 0.21, "largest_move_of_a_sheet_atom_A": 0.7, "cell_moment_muB": {"r²SCAN+rVV10": 2.0, "HSE06+rVV10": 2.0, "rev-vdW-DF2": 2.0, "RPBE": 2.0}, "highest_filled_and_lowest_empty_level_from_the_upper_vacuum_eV": {"r²SCAN+rVV10": [-4.02, -3.01], "HSE06+rVV10": [-4.26, -2.92]}}, "top_of_the_path": {"height_A": -1.0, "nearest_neighbours_A": {"B": [1.79, 1.95, 2.35, 2.41], "N": [1.98]}, "guest_hirshfeld_moment_muB": 3.44, "guest_bader_charge_e": 0.69, "sheet_bonds_opened": ["B–N from 1.46 to 2.45 Å"], "largest_move_of_a_sheet_atom_A": 1.86, "cell_moment_muB": {"r²SCAN+rVV10": 4.0, "HSE06+rVV10": 4.0, "rev-vdW-DF2": 2.0, "RPBE": 2.0}, "highest_filled_and_lowest_empty_level_from_the_upper_vacuum_eV": {"r²SCAN+rVV10": [-3.93, -3.08], "HSE06+rVV10": [-4.41, -2.49]}, "energy_of_bending_the_sheet_alone_eV": 5.0}, "path": {"about": "From above to below, in r²SCAN+rVV10. Energies count from the landing from above, and the images' include the smearing's entropy.", "steps": [{"minimum_eV": 0.0, "height_A": 1.52, "nearest_neighbours_A": {"B": [1.98, 1.98, 1.98]}}, {"hop": "climbed", "top_eV": 2.9, "images_height_A": [1.52, 1.38, 1.44, 1.08, 0.65, -0.61, -1.0, -1.4, -1.52], "images_eV": [0.0, 0.84, 2.23, 2.15, 2.41, 2.47, 2.9, 0.49, 0.0], "images_cell_moment_muB": [2.0, 2.0, 2.0, 2.0, 4.0, 4.0, 4.0, 2.0, 2.0], "its_dips_relaxed": [{"minimum_eV": 2.15, "height_A": 1.1, "nearest_neighbours_A": {"B": [1.86, 2.11], "N": [1.87, 2.18]}}]}, {"minimum_eV": 0.0, "height_A": -1.52, "nearest_neighbours_A": {"B": [1.98, 1.98, 1.98]}}], "crosses_this_far_from_the_axis_A": 0.8, "higher_paths_tops_eV": [3.58]}, "structures": {"about": "Cartesian positions in Å, from r²SCAN+rVV10, of the guest and of 24 of the sheet's atoms about its way.", "cell": [[14.996, 0.0, 0.0], [-7.498, 12.987, 0.0], [0.0, 0.0, 14.0]], "empty": ["B -1.09 0.70 0.12", "B -2.47 2.87 -0.01", "N -1.21 2.15 -0.03", "B 1.24 -3.60 -0.13", "B 0.00 -1.43 -0.35", "N 1.23 -2.14 -0.17", "B 1.09 0.70 0.12", "N 2.39 0.00 0.14", "B 0.00 2.91 -0.05", "N 1.21 2.15 -0.03", "N 0.00 4.34 -0.08", "B 2.47 -1.44 0.01", "N 3.73 -2.16 0.04", "B 3.68 0.71 0.12", "B 2.47 2.87 -0.01", "N 3.72 2.15 0.07", "N 2.49 4.32 -0.05", "N -3.73 -2.16 0.03", "B -3.68 0.71 0.12", "N -2.39 0.00 0.14", "N -3.72 2.15 0.07", "B -1.24 -3.60 -0.13", "B -2.47 -1.44 0.00", "N -1.23 -2.14 -0.17"], "landing_from_above": ["Mn 0.00 0.00 1.82", "B -1.31 0.76 0.54", "B -2.50 2.89 0.06", "N -1.25 2.18 0.23", "B 1.25 -3.61 0.06", "B 0.00 -1.52 0.54", "N 1.26 -2.17 0.23", "B 1.31 0.76 0.54", "N 2.51 0.00 0.23", "B 0.00 2.89 0.16", "N 1.25 2.18 0.23", "N 0.00 4.33 0.00", "B 2.50 -1.45 0.17", "N 3.75 -2.16 0.01", "B 3.75 0.72 0.06", "B 2.50 2.89 0.05", "N 3.75 2.17 0.03", "N 2.50 4.33 -0.05", "N -3.75 -2.16 0.01", "B -3.75 0.72 0.06", "N -2.51 0.00 0.23", "N -3.75 2.17 0.03", "B -1.25 -3.61 0.06", "B -2.50 -1.45 0.17", "N -1.26 -2.17 0.23"], "landing_from_below": ["Mn 0.00 0.00 -1.82", "B -1.31 0.76 -0.54", "B -2.50 2.89 -0.06", "N -1.25 2.18 -0.23", "B 1.25 -3.61 -0.05", "B 0.00 -1.52 -0.54", "N 1.26 -2.17 -0.23", "B 1.31 0.76 -0.54", "N 2.51 0.00 -0.23", "B 0.00 2.89 -0.17", "N 1.25 2.18 -0.23", "N 0.00 4.33 -0.01", "B 2.50 -1.45 -0.16", "N 3.75 -2.16 -0.01", "B 3.75 0.72 -0.06", "B 2.50 2.89 -0.06", "N 3.75 2.17 -0.03", "N 2.50 4.33 0.04", "N -3.75 -2.16 -0.01", "B -3.75 0.72 -0.06", "N -2.51 0.00 -0.23", "N -3.75 2.17 -0.03", "B -1.25 -3.61 -0.05", "B -2.50 -1.45 -0.16", "N -1.26 -2.17 -0.23"], "top_of_the_path": ["Mn 0.00 0.87 -1.32", "B -1.36 0.73 0.06", "B -2.53 2.91 0.22", "N -1.28 2.17 0.09", "B 1.24 -3.57 -0.07", "B 0.03 -1.34 -0.52", "N 1.27 -2.13 -0.26", "B 1.59 0.09 -1.56", "N 2.74 -0.20 -0.86", "B 0.00 2.94 -0.07", "N 1.16 2.24 -0.47", "N -0.02 4.36 0.10", "B 2.59 -1.52 -0.31", "N 3.78 -2.19 0.09", "B 3.82 0.69 -0.46", "B 2.44 2.87 -0.39", "N 3.73 2.14 -0.44", "N 2.48 4.32 -0.17", "N -3.74 -2.15 0.06", "B -3.79 0.73 0.29", "N -2.54 0.00 0.25", "N -3.77 2.18 0.29", "B -1.24 -3.56 -0.19", "B -2.50 -1.43 -0.02", "N -1.23 -2.09 -0.30"]}, "notes_on_the_results": {"doubts": ["The top is a crossing of two electronic states, and not a smooth saddle. Other functionals would put that crossing elsewhere, so their single points there are probably too low."]}, "run_times": ["relaxation with r²SCAN+rVV10 in our DFT code (2 atoms): 4 s on 8 vCPUs (AMD EPYC).", "starting structures, relaxed by the learned potential PET-MAD-S 1.6 (71 atoms): 65 s on 4 vCPUs (AMD EPYC).", "r²SCAN+rVV10 relaxations in our DFT code, with searches for lower electronic states, 20 runs (71 to 72 atoms): 63 to 515 s each on 16 vCPUs (AMD EPYC, Intel Xeon).", "a search for resting places and paths, by the learned potential PET-MAD-S 1.6 (72 atoms): 953 s on 8 vCPUs (AMD EPYC).", "r²SCAN+rVV10 climbing elastic band in our DFT code, with a search for lower electronic states at its top, 2 runs (72 atoms): 819 to 1,404 s each on 16 vCPUs (AMD EPYC).", "single points in our DFT code, with searches for lower electronic states, by r²SCAN+rVV10, rev-vdW-DF2, RPBE, 5 runs (1 to 72 atoms): 64 to 200 s each on 16 vCPUs (AMD EPYC, Intel Xeon).", "HSE06+rVV10 single point in our DFT code, started from r²SCAN+rVV10's, with searches for lower electronic states, 5 runs (1 to 72 atoms): 12 to 36 s each on one H200.", "single points in our DFT code, with searches for lower electronic states, by r²SCAN+rVV10 (71 atoms): 61 s on 16 vCPUs (AMD EPYC).", "r²SCAN+rVV10 relaxation of the solid metal in our DFT code (2 atoms): 24 s on 8 vCPUs (AMD EPYC)."]}